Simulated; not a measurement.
{"formula": "MgFeSi4O10", "space_group": "P4/ncc", "property": "magnetic ground state among collinear orders", "method": {"name": "r²SCAN+U (U = 2.5 eV on Fe)", "program": "dft", "known_error": "On oxides and halides with a U in our tests, it told rightly whether a magnet has a net moment or is an antiferromagnet in 158 of 184, missed measured ordered moments by 0.3 μB on average, and gave an order to 10 of 11 that really have none. Its competing phases and elements may have used any of our builds. Put on one zero, their energies agreed within 0.13 meV per atom in nine of ten, but about one magnetic run in fifty ended in another state."}, "notes": ["The moments are spins alone, and a site's is that within a sphere whose radius is about 0.4 of its atom's shortest bond.", "A label such as O3 counts that element's sites, in the structure's order.", "In our tests on oxides, the gap in r²SCAN with a U missed measured ones by 0.5 eV on average, and was about as often too wide as too narrow."], "caution": "Some of these results are doubtful; see the notes after them.", "values": {"magnetic_order": "ferromagnetic", "kind_of_order_is_decided_in_this_method": false, "net_moment_μB_per_formula_unit": 4.0, "magnetisation_T": 0.24, "site_moments_μB": {"Fe": 3.47, "O3": 0.04}}, "structure": {"origin_choice": 2, "cell": {"a": 7.238, "c": 14.751}, "sites": [["Mg", "4b", 0.75, 0.25, 0], ["Fe", "4c", 0.25, 0.25, 0.0675], ["Si", "16g", 0.0107, 0.5895, 0.1446], ["O", "8f", 0.5591, 0.4409, 0.25], ["O", "16g", 0.0004, 0.1902, 0.8753], ["O", "16g", 0.0184, 0.6647, 0.4252]], "relaxed_in": "r²SCAN+U (U = 2.5 eV on Fe)", "starting_structure": "a calculated one from the Materials Project"}, "ground_state": {"method": "r²SCAN+U", "program": "dft", "energy_above_hull_meV_per_atom": 60}, "notes_on_the_results": {"notes": ["The lowest orders that were compared lie within 1 meV per magnetic atom of each other, so in this method the crystal would order only below about 10 K, if at all, unless other pairs of spins couple more strongly.", "The magnetic order is undecided, since the lowest states are too close to rank with confidence. One of them has opposed spins and no net moment, and the values are for another.", "This is the lowest state found from 13 collinear starts. With the full k-points, and relaxed only where that promised a gain, the best other state, in which the share of Fe–Fe pairs that are opposed is none at 5.49 Å, none at 7.24 Å and all at 7.38 Å, lies within 0.1 meV per Fe of it.", "The electrons with a U may settle in several states, and this is the lowest that a search found in this cell."]}}